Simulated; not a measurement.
{"formula": "AuSn", "space_group": "P6_3/mmc", "property": "relaxed structure and ground state", "method": {"name": "r²SCAN", "program": "ABINIT 10.8.3", "in_general": "The crystal is relaxed with density functional theory in ABINIT, a plane-wave PAW code, using r²SCAN, a meta-GGA functional, with spin. DFT starts from a learned potential's guess (PET-MAD or PET-OMat) where that lies near the starting structure, and from the starting structure too where the guess goes far. A few collinear magnetic orders are tried wherever a moment survives, and the relaxation keeps the starting symmetry unless such an order lowers it. All this is at 0 K, for perfectly ordered crystals, without zero-point energy, spin–orbit coupling, a Hubbard U or long-range dispersion forces. ABINIT's PAW files are the JTH set, which was made with PBE.", "caveats": ["Grey tin, the reference for Sn, really lies about 0.02 eV per atom below white tin, the metal (Mehl et al., arXiv:2010.07168), and r²SCAN makes that 0.13. So a metal's formation energy can be about 0.1 eV too high for each Sn atom, as our fit to measured intermetallics also finds, with a wide scatter. That changes its energy above competing phases only as far as elemental Sn is one of those competing phases."]}, "notes": ["Grey tin, the reference for Sn, really lies about 0.02 eV per atom below white tin, the metal (Mehl et al., arXiv:2010.07168), and r²SCAN makes that 0.13. So a metal's formation energy can be about 0.1 eV too high for each Sn atom, as our fit to measured intermetallics also finds, with a wide scatter. That changes its energy above competing phases only as far as elemental Sn is one of those competing phases."], "values": {"volume_Å3_per_atom": 23.05, "density_g_per_cm3": 11.37, "formation_energy_eV_per_atom": -0.132, "band_gap_eV": 0.0, "magnetic_order": "none"}, "structure": {"cell": {"a": 4.351, "c": 5.623}, "sites": [["Au", "2a", 0, 0, 0], ["Sn", "2c", "1/3", "2/3", 0.25]], "relaxed_in": "r²SCAN", "starting_structure": "a measured one from the Crystallography Open Database", "before_relaxation": {"space_group": "P6_3/mmc", "cell": {"a": 4.323, "c": 5.523}, "sites": [["Au", "2a", 0, 0, 0], ["Sn", "2c", "1/3", "2/3", 0.25]]}}, "measured": ["Measured at an unlisted temperature: a = 4.323 Å and c = 5.523 Å (Zeitschrift für Physikalische Chemie, Abteilung B: Chemie der Elementarprozesse, Aufbau der Materie 14, 91, 1931; COD 1510301). Cells that old were often given in kX units, and so may be 0.2% too short. The relaxed volume is 3.1% larger."], "notes_on_the_results": {"notes": ["Relaxed AuSn: space group P6_3/mmc, 4 atoms in the primitive cell, 23.05 Å³ per atom, 11.37 g/cm³", "Neighbours: Au has 2 Au at 2.81 Å and 6 Sn at 2.88 Å. Sn has 6 Au at 2.88 Å. The shortest Sn–Sn distance is 3.77 Å.", "Formation energy: −0.132 eV per atom, from fcc Au (space group Fm-3m) and grey Sn (space group Fd-3m).", "Magnetism: no moments. No lower state came from starting with parallel spins.", "Band gap (r²SCAN): none, so it is a metal. The density of states at the Fermi level, averaged over about 0.1 eV, is 0.32 per eV per atom."]}, "run_times": {"this_calculation": ["ABINIT, r²SCAN single point, 3 runs (4 atoms, light settings): from 65 s (100 k-points, spin-polarised) to 2.2 min (384 k-points, spin-polarised) on 16 vCPUs, summing to 4.5 min.", "The learned potential PET-OMat, finite-difference Hessian to precondition DFT's relaxation, 2 runs (4 atoms): 8 to 9 s each on 4 vCPUs (Intel Xeon).", "ABINIT, r²SCAN relaxation, 2 runs (4 atoms): 3.2 min (294 k-points, 3 steps) and 10 min (1,440 k-points, 4 steps) on 16 vCPUs (AMD EPYC).", "ABINIT, r²SCAN single point with band energies (4 atoms, 567 k-points, bands at 114 k-points): 2.0 min on 16 vCPUs (AMD EPYC).", "Together these used 5.3 vCPU-hours."]}}